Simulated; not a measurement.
{"formula": "Ba2TiO4", "space_group": "P2_1/c", "property": "point defect", "of": {"defect": "Cl on O's site", "site": ["O", "4e", 0.1424, 0.6755, 0.6375]}, "method": {"name": "r²SCAN supercell at one k-point, searched from several starting structures in PBEsol, relaxed in VASP, given its energies by single points in our DFT code, corrected for its size, and set against HSE06's band edges, with VASP's changes of energy in a larger supercell of 112 atoms", "program": "VASP 6.6.1 for the supercells' structures, with our DFT code for their energies, our DFT code for the band edges and the permittivity, and pydefect 0.10.1 for the correction", "known_error": "Twenty donors' levels were 0.15 eV from measured ones on average, but the seven deeper than 0.1 eV were 0.4 off and the worst 1.4; formation energies were 0.5 eV off for Schottky and Frenkel pairs, nearly all in halides, and a like calculation of neutral oxygen vacancies was 0.8 eV off; those tests had no larger supercell. All those tests but the oxygen vacancies' had VASP's energies for the supercells, and not our DFT code's. The cells weren't relaxed again in our DFT code, which would usually change the energies only slightly. A capture's relaxation and emission peak are more sensitive to that."}, "notes": ["A charge more negative than −1 would be unusual for this defect, and isn't counted. Its last electrons may be trapped on the host's atoms beside it. Whether a charge more negative than −1 is stable isn't known, since that turns on an energy that this method can't give.", "The remaining notes are on the crystal's structure and ground state.", "In a wide-gap oxide of Ti, V, Nb, Ta, Mo or W, the gap in r²SCAN is typically 0 to 15% below the measured edge of absorption, by our tests."], "caution": "Some of these results are doubtful; see the notes after them.", "structure": {"cell": {"a": 6.148, "b": 7.682, "c": 11.873, "beta": 117.45}, "sites": [["Ba", "4e", 0.0251, -0.0011, 0.3007], ["Ba", "4e", 0.3069, 0.1594, 0.0743], ["Ti", "4e", 0.3434, 0.72, 0.0828], ["O", "4e", 0.1424, 0.6755, 0.6375], ["O", "4e", 0.2591, 0.6813, 0.4281], ["O", "4e", 0.2791, 0.0091, 0.5655], ["O", "4e", 0.3336, 0.2397, 0.8116]], "relaxed_in": "r²SCAN", "starting_structure": "a measured one from the Crystallography Open Database"}, "values": {"host_band_gap_eV": 5.74, "stable_charges": [1, 0, -1], "further_charges_may_be_stable": true, "transition_levels": [{"charges": "+1/0", "above_valence_band_eV": 4.39, "below_conduction_band_eV": 1.35}, {"charges": "0/-1", "above_valence_band_eV": 5.02, "below_conduction_band_eV": 0.72}], "formation_energy_with_fermi_level_at_valence_band_top_eV": {"+1": -2.18, "0": 2.21, "-1": 7.23}, "formation_energy_with_fermi_level_in_mid_gap_eV": 0.69, "growth_for_these_energies": {"favours_the_defect": "most", "chemical_potentials_from_elements_at_0_K_eV": {"Cl": -4.2, "O": -5.41}, "in_equilibrium_with": ["solid Ti₂O from the Materials Project", "solid Ba₄OCl₆ from the Materials Project"]}, "unpaired_electrons": {"+1": 0, "0": 1, "-1": 0}, "capture_of_a_carrier": {"charge_before": 0, "captures": "hole", "zero_phonon_line_eV": 4.39, "relaxation_energy_eV": 1.26, "mean_phonon_energy_meV": 51, "huang_rhys_factor": null, "classical_barrier_to_nonradiative_capture_eV": 1.93, "emission_peak_if_radiative_eV": 3.12, "emission_width_at_300_K_eV": 0.69}}, "ground_state": {"method": "r²SCAN", "program": "our DFT code", "energy_above_hull_meV_per_atom": 0, "magnetic_order": "none"}, "notes_on_the_results": {"notes": ["Charges from +1 to −3 were calculated, in a supercell of 56 atoms whose images lie 9.8 Å apart. There, at one mean-value k-point, away from Γ, VASP relaxed 52 defect structures with PBEsol, and then, with r²SCAN, the best at each charge that the defect held. A relaxation stops, often at its first step in the second functional, once it is predicted to gain under 4 meV more in the first or 8 meV in the second, and that gain is counted. One that runs out of steps may have up to 50 meV left. The size correction (after Kumagai and Oba) uses a static permittivity of 13.0 to 16.5 by axis. Each of three sites of O had its own search through the charges. The numbers here are for the site O1, on which the defect costs least in r²SCAN, to within 0.05 eV, at a charge of 0. Of the four sites that O has, only three were calculated.", "Aligned by the mean electrostatic potential, HSE06's valence-band top lies 0.70 eV below r²SCAN's, and its conduction-band bottom 0.29 eV above r²SCAN's, whose gap is 4.75 eV with the supercell's settings. Unless it is said below, a deep level stays put while those edges move, so its depth changes by that edge's shift.", "The formation energies and levels are from single points in our DFT code with r²SCAN, at the same k-point, on the structures that VASP relaxed: the perfect cell's and the defect's at charges of +1, 0, −1, −2 and −3. The elements' energies are our DFT code's too, as the chemical potentials are. The structures, the spins, the orbitals that decide which states count, the changes in the larger supercell and the relaxation that follows a capture are VASP's. So are r²SCAN's own gap and band edges above, and the energy by which the perfect crystal traps a carrier, which therefore compares only roughly with the energies here. Any other structure's energy is VASP's, plus the two codes' difference at the nearest of those charges.", "With r²SCAN, VASP also relaxed the states that are stable or nearly so in a larger supercell, of 112 atoms whose images lie 13.1 Å apart, and corrected them likewise. That changed their energies by +0.01 eV at +1, −0.03 eV at 0, −0.07 eV at −1 and 0.00 eV at −2. The results include those changes, while the structures, the relaxation that follows a capture and any other state's energy are the first cell's. Counting from the valence-band top, the first cell alone gave (+1/0) at 4.42 eV; (0/−1) at 5.06 eV; (−1/−2) at 5.60 eV. Not all of that is settled.", "At a charge of +1, it has 1 Ti at 2.30 Å and 4 Ba at 2.96 to 3.16 Å, where O had 1 Ti at 1.83 Å and 4 Ba at 2.71 to 2.98 Å. At a charge of 0, with one unpaired electron and 81% of the atoms' spin on one Ti, it has 1 Ti at 2.44 Å and 4 Ba at 2.90 to 3.10 Å, where O had 1 Ti at 1.83 Å and 4 Ba at 2.71 to 2.98 Å, and one O atom has moved 1.2 Å away from the defect's site. At a charge of −1, it has 1 Ti at 2.52 Å, 5 Ba at 2.89 to 3.45 Å and 2 O at 3.01 to 3.04 Å, where O had 1 Ti at 1.83 Å, 4 Ba at 2.71 to 2.98 Å and 2 O at 2.89 to 3.03 Å, and lies 0.3 Å off the site, and one O atom has moved 1.6 Å away from the defect's site. At a charge of −2, with one unpaired electron and 48% of the atoms' spin on one Ti, it has 1 Ti at 2.52 Å, 5 Ba at 2.90 to 3.46 Å and 2 O at 2.99 to 3.03 Å, where O had 1 Ti at 1.83 Å, 4 Ba at 2.71 to 2.98 Å and 2 O at 2.89 to 3.03 Å, and lies 0.3 Å off the site, and one O atom has moved 1.6 Å away from the defect's site.", "At a charge of 0 the defect can capture a hole from the valence-band top, which frees 4.39 eV. The atoms then move, by 6.2 amu^½ Å in mass-weighted distance, and give 1.26 eV to phonons, so the emission peaks at 3.12 eV. Of that relaxation, 0.36 eV is the correction for the cell's size, mostly for the ions' polarisation beyond it. The motion and its forces are only those within the cell. By the forces that set off that motion, the phonons' mean energy is 51 meV, and so the Huang–Rhys factor is 25. That makes the band 0.60 eV wide at half its height in the cold, and 0.69 eV at 300 K. The two states' parabolas cross 1.9 eV up, which is the classical barrier to capture without light. Any error in HSE06's gap passes into these energies. Stiff modes rule the phonons' mean energy, and far softer ones the atoms' motion, so that Huang–Rhys factor can't be trusted. The hole is taken from its band's edge, though by this method it first traps itself in this crystal, by 0.72 eV, which would lower the zero-phonon line by as much. In our tests in GaN, this method's emission peaks were 0.15 to 0.9 eV too low.", "The levels on the other sites are only for information, and are from r²SCAN's energies in the first supercell, counted from HSE06's valence-band top. On O4 it costs 0.01 eV more in mid-gap, and has (+1/0) at 4.50 eV, though that isn't settled. On O3 it costs 0.01 eV more in mid-gap, and has (+1/0) at 4.43 eV; (0/−1) at 5.38 eV; (−1/−2) at 5.59 eV, though that isn't settled. On O4 the levels aren't settled, since at a charge of −1 the whole cell rearranged. Started from the same rearrangement, the perfect supercell gains nothing that matters in PBEsol, so the rearrangement is the defect's own, and reaches too far for this cell. On O3 the levels aren't settled, since at a charge of −3 the whole cell rearranged. Started from the same rearrangement, the perfect supercell gains nothing that matters in PBEsol, so the rearrangement is the defect's own, and reaches too far for this cell. So a lower state on another site may have been missed.", "These numbers aren't settled, and are only for information. With the Fermi level at the valence-band top, the formation energy came out at 12.90 eV at a charge of −2 and 19.47 eV at −3. Counted from the valence-band top, the runs put the level (−1/−2) at 5.67 eV.", "Cl₂ and O₂ are taken as no richer than at 1000 K and 1 bar, and all else is at 0 K. With the Fermi level less than 2.18 eV above the valence-band top its energy is below zero, so it would form until it had pushed the Fermi level back. The supercell's shape and volume were held, and the strain around this Cl reaches its images, so the formation energies may be too high or too low.", "By this method, the last electron at a charge of −1 is bound hardly more deeply, if at all, than one that traps itself in the perfect crystal, which gains 0.67 eV with its self-interaction avoided. So it may belong or pass to the host, and that charge may not be stable. Only the nearest neighbours are listed, so longer bonds may be left out. An element's sites are numbered in the order in which the structure lists them. In such a compound of Ti, HSE06's gap may be too wide as well as too narrow, and the levels' depths err with it. The edges' error also passes into the formation energies of charged states, and of those with a shallow or localised carrier."]}, "run_times": {"this_property": ["Our DFT code, r²SCAN single point, 7 runs: from 14 s (28 atoms, 24 k-points) to 3.2 min (56 atoms, 1 k-point, spin-polarised, charged cell) on 4 vCPUs, summing to 8.4 min.", "Our DFT code, HSE06 single point with band energies (28 atoms, 12 k-points, bands at 7 k-points): 4.8 min on 16 vCPUs (AMD EPYC).", "Our DFT code, r²SCAN single point with band energies (28 atoms, 40 k-points, bands at 4 k-points): 10 s on 16 vCPUs (AMD EPYC).", "Our DFT code, r²SCAN DFPT Γ-point phonons, permittivity and Born charges with their ground state (28 atoms, 24 k-points, further k-points of its own for the field's response): 1.8 min on 16 vCPUs (AMD EPYC).", "pydefect, finite-size charge corrections, 58 runs: 2 to 3 s each on 4 vCPUs, summing to 2.1 min.", "Its runs, timed or not, include those on the perfect crystal, and any on an element, but not those behind its hull of competing phases."]}}